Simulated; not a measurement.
{"formula": "K3NbF8", "space_group": "P6_3mc", "property": "relaxed structure and formation energy", "method": {"name": "r²SCAN", "program": "dft", "known_error": "On oxides and halides in our tests, it missed measured formation enthalpies by 0.07 eV per atom and volumes by 1% on average. Its competing phases and elements may have used any of our builds. Put on one zero, their energies agreed within 0.13 meV per atom in nine of ten, but about one magnetic run in fifty ended in another state."}, "notes": ["A learned potential took the relaxation's first steps, and DFT finished it. No distortion of lower symmetry was looked for, except any that an order of spins or orbitals brings, so the crystal may be unstable against one.", "The hull is built from a list of measured and predicted phases of these elements, in the same method. Most of those were relaxed by a learned potential and then loosely by DFT, which in a few left the potential's cell as it was.", "In our tests the cohesive energies of 22 transition metals missed by 0.4 eV per atom on average, and a compound carries its elements' errors in proportion.", "A label such as F1 counts that element's sites, in the structure's order.", "The formation energy is relative to bcc K, bcc Nb and F₂ molecules.", "Our list of phases has no other structure of this formula, so none was compared.", "The gap of a halide in r²SCAN is typically 25 to 35% too narrow, by our tests."], "structure": {"cell": {"a": 8.221, "c": 6.243}, "sites": [["K", "6c", 0.1543, 0.8457, 0], ["Nb", "2b", "1/3", "2/3", 0.4957], ["F", "2a", 0, 0, 0.2579], ["F", "2b", "1/3", "2/3", 0.8098], ["F", "6c", 0.2006, 0.7994, 0.5729], ["F", "6c", 0.438, 0.562, 0.2888]], "relaxed_in": "r²SCAN", "before_relaxation": {"source": "a guess, made by putting other elements into another crystal's structure, and relaxing or resizing it with learned potentials", "space_group": "P6_3mc", "cell": {"a": 8.216, "c": 6.252}, "sites": [["K", "6c", 0.1543, 0.8457, 0], ["Nb", "2b", "1/3", "2/3", 0.4976], ["F", "2a", 0, 0, 0.2546], ["F", "2b", "1/3", "2/3", 0.812], ["F", "6c", 0.2006, 0.7994, 0.5756], ["F", "6c", 0.4379, 0.5621, 0.2903]]}}, "values": {"formation_energy_eV_per_atom": -3.318, "energy_above_hull_meV_per_atom": 0, "cohesive_energy_eV_per_atom": 4.65, "band_gap_eV": 3.47, "gap_is_direct": true, "least_direct_gap_eV": 3.47, "density_g_per_cm3": 3.29, "volume_Å3_per_atom": 15.22, "magnetic_order": "none", "dimensions_of_bonding": 3, "is_polar": true, "nearest_neighbours_Å": {"Nb–F": 1.95, "K–F": 2.63}, "neighbours": {"K": "10 F (8 at 2.63 to 2.86 and 2 at 3.25 Å) [1 more F at 3.64 Å]", "Nb": "7 F (3 at 1.95, 1 at 1.96 and 3 at 1.97 Å)", "F1": "6 K (3 at 2.67 and 3 at 2.72 Å)", "F2": "1 Nb at 1.96 Å and 3 K at 2.81 Å", "F3": "1 Nb at 1.95 Å and 3 K (2 at 2.63 and 1 at 2.75 Å)", "F4": "1 Nb at 1.97 Å and 4 K (2 at 2.86 and 2 at 3.25 Å)"}, "shortest_distances_of_other_pairs_Å": {"K–K": 3.81}, "lowest_mixture_of_other_formulas": [{"formula": "K2NbF7", "space_group": "P2_1/c", "share_of_atoms": 0.833, "formation_energy_eV_per_atom": -3.384, "structure_is_from": "the Materials Project"}, {"formula": "KF", "space_group": "Fm-3m", "share_of_atoms": 0.167, "formation_energy_eV_per_atom": -2.929, "structure_is_from": "the Materials Project"}], "energy_above_that_mixture_meV_per_atom": -10}, "notes_on_the_results": {"notes": ["The relaxed crystal is itself among the listed phases, one built by analogy with a form of K₃TaF₈.", "No moments survive from a start with parallel spins.", "The band gap is direct, at Γ. The conduction bands are as low at a point near k = (0, 0, 0.29), to within 0.01 eV. Here k is in the reciprocal axes of the conventional cell."]}, "run_times": {"relaxation_and_ground_state": ["The learned potential PET-MAD, first guess at the structure, which DFT may not use (24 atoms): 11 s on 4 vCPUs (AMD EPYC).", "r²SCAN single point, 2 runs (24 atoms): 39 s (36 k-points, spin-polarised) and 42 s (150 k-points) on 4 vCPUs (Intel Xeon).", "r²SCAN relaxation (24 atoms, 36 k-points, 4 steps): 28 s on 4 vCPUs (Intel Xeon).", "r²SCAN single point with band energies (24 atoms, 36 k-points, bands at 45 k-points): 16 s on 16 vCPUs (Intel Xeon).", "r²SCAN single point with band energies (24 atoms, 36 k-points, bands at 9 k-points): 29 s on 4 vCPUs (Intel Xeon).", "Together these used 14 vCPU-minutes."]}}